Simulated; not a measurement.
{"formula": "Hf2ZrCo4Si4", "space_group": "Immm", "property": "magnetic ground state among collinear orders", "method": {"name": "r²SCAN", "program": "our DFT code", "known_error": "On metals of V to Ni other than oxides and halides in our tests, it told rightly whether a magnet has a net moment or is an antiferromagnet in 82 of 96, made strong magnets' net moments 14% too large on average, and gave moments to 13 of 22 that have no magnetic order. Its competing phases and elements may have used any of our builds. Put on one zero, their energies agreed within 0.13 meV per atom in nine of ten, but about one magnetic run in fifty ended in another state."}, "notes": ["The moments are spins alone, and a site's is that within a sphere whose radius is about 0.4 of its atom's shortest bond.", "The values with spin–orbit coupling rest on a further run, with no atom moved and the spins started along c. All the others leave it out.", "Moments that are too large can reverse the polarisation's sign, as they do in iron.", "r²SCAN puts the magnetic metals Cr, Fe and Co too low in energy beside many of their compounds, so one that has been made can seem unstable, most of all where that element is among its competing phases.", "In our tests r²SCAN made most magnetic metals' net moments too large, a few by over half. A weak moment can be several times too large, and even a large one may not be real."], "caution": "Some of these results are doubtful; see the notes after them.", "structure": {"cell": {"a": 3.777, "b": 6.399, "c": 12.583}, "sites": [["Hf", "4i", 0, 0, 0.3718], ["Zr", "2b", 0, 0.5, 0.5], ["Co", "8l", 0, 0.1983, 0.1763], ["Si", "4g", 0, 0.3058, 0], ["Si", "4j", 0.5, 0, 0.2171]], "relaxed_in": "r²SCAN", "starting_structure": "a calculated one from the Open Quantum Materials Database"}, "values": {"magnetic_order": "ferromagnetic", "kind_of_order_is_decided_in_this_method": true, "net_moment_μB_per_formula_unit": 2.01, "magnetisation_T": 0.15, "site_moments_μB": {"Zr": -0.1, "Co": 0.6}, "spin_polarisation_at_fermi_level_percent": -2, "with_spin_orbit": {"sizes_of_spin_moments_μB": {"Co": 0.59}, "net_spin_moment_μB_per_formula_unit": 1.97}, "without_it_on_the_same_k_points": {"sizes_of_spin_moments_μB": {"Co": 0.6}, "net_spin_moment_μB_per_formula_unit": 1.98}, "list_of_orders": [{"order": "parallel spins", "energy_meV_per_magnetic_atom": 0}, {"order": "spins opposed in none of the Co–Co pairs at 2.54 Å, all at 2.73 Å and none at 4.44 Å", "energy_meV_per_magnetic_atom": 8.5}, {"order": "spins opposed in none of the Co–Co pairs at 2.54 Å, half at 2.73 Å and none at 4.44 Å", "energy_meV_per_magnetic_atom": 10.4}, {"order": "spins opposed in none of the Co–Co pairs at 2.54 Å, 1/4 at 2.73 Å and half at 4.44 Å", "energy_meV_per_magnetic_atom": 11.3}, {"order": "spins opposed in all of the Co–Co pairs at 2.54 Å, none at 2.73 Å and all at 4.44 Å", "energy_meV_per_magnetic_atom": 12.8}]}, "ground_state": {"method": "r²SCAN", "program": "our DFT code", "energy_above_hull_meV_per_atom": 16}, "repeats": [{"of": "relaxation and ground state", "report": ["VASP relaxed Hf₂ZrCo₄Si₄ again in r²SCAN, from our DFT code's structure but with its own starting spins, with VASP's own PAW files and energies of the elements. Our DFT code's values are in brackets.", "It has space group Immm, with a = 3.778 Å (3.777 Å), b = 6.390 Å (6.399 Å), c = 12.583 Å (12.583 Å), and no atom shifted by more than 0.002 Å within the cell.", "Formation energy: −0.765 eV per atom (−0.761).", "Volume: 13.81 Å³ per atom (13.82).", "Gap: 0.00 eV (0.00).", "Net moment: 2.02 μB per formula unit (2.01).", "Largest site moment: 0.61 μB (0.60).", "Magnetism: ferromagnetic, with a net moment of 2.02 μB per formula unit (μ₀M = 0.155 T). The moments within atomic spheres, whose radii are about 0.4 of each atom's shortest bond and so grow with it, are Zr −0.11, Co 0.61 μB.", "This is the lowest state found from 18 collinear starts. On the structure relaxed from parallel spins, rougher runs with fewer k-points give the states these energies in meV per Co, by the share of Co–Co pairs that are opposed: parallel, 0; none at 2.54 Å, all at 2.73 Å and none at 4.44 Å, +8.5; none at 2.54 Å, half at 2.73 Å and none at 4.44 Å, +9.5; none at 2.54 Å, 1/4 at 2.73 Å and half at 4.44 Å, +12.5; all at 2.54 Å, none at 2.73 Å and all at 4.44 Å, +14.6. With each relaxed and with the full k-points, the best other state lies 7.7 meV per Co higher. The list leaves out further states, from +13.1 up."], "run_times": {"this_calculation": ["VASP, r²SCAN single point, 8 runs (11 atoms, light settings): from 4.6 min (160 k-points) to 24 min (240 k-points, spin-polarised) on 4 vCPUs, summing to 1.7 h.", "VASP, r²SCAN single point, 19 runs (spin-polarised): from 3.3 min (11 atoms, 160 k-points, light settings) to 5.4 h (22 atoms, 288 k-points) on 16 vCPUs, summing to 12 h.", "VASP, r²SCAN single point, 2 runs (spin-polarised): 74 min (22 atoms, 288 k-points) and 3.2 h (44 atoms, 144 k-points) on 32 vCPUs (AMD EPYC).", "The learned potential PET-OMat, finite-difference Hessian to precondition DFT's relaxation, 7 runs: from 10 s (22 atoms) to 16 s (44 atoms) on 4 vCPUs, summing to 86 s.", "VASP, r²SCAN relaxation, 2 runs (spin-polarised): 16 min (11 atoms, 128 k-points, 3 steps) and 89 min (22 atoms, 64 k-points, 2 steps) on 16 vCPUs (AMD EPYC).", "VASP, r²SCAN relaxation, 4 runs (spin-polarised): from 50 min (22 atoms, 4×4×4 k-mesh, 3 steps) to 5.1 h (44 atoms, 36 k-points, 15 steps) on 32 vCPUs (AMD EPYC), summing to 11 h.", "VASP, r²SCAN relaxation, unfinished (22 atoms, 64 k-points, spin-polarised): 6.0 h on 16 vCPUs (AMD EPYC).", "VASP, r²SCAN single point with band energies (11 atoms, 576 k-points, bands at 153 k-points, spin-polarised): 32 min on 16 vCPUs (AMD EPYC).", "Together these used 836 vCPU-hours."]}}], "notes_on_the_results": {"notes": ["By their coarse meshes of k-points, the list's energies can be several meV off.", "The polarisation is averaged over about 0.1 eV, and is negative since it favours the minority spin.", "This is the lowest state found from 18 collinear starts. The list's distances and energies, per Co, are from rougher runs with fewer k-points, on the structure relaxed from parallel spins. With the two compared states relaxed and with the full k-points, the best other state lies 7.7 meV per Co higher. The list leaves out further states, from +13.1 up."]}}